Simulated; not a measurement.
{"formula": "Hf2MnRu", "space_group": "P4/mmm", "property": "magnetic moments under pressure", "method": {"name": "r²SCAN, from cells of slightly less and more volume with the shape and atoms relaxed, at 0 K", "program": "dft", "known_error": "In our tests of r²SCAN on three strongly magnetic metals, the net moment's fall with pressure was within 12% of the measured one in two of them, but three times too small in YFe₂, and in 29 crystals whose d ln m/d ln V was 1 or more, another meta-GGA found no magnetic order in half, and typically differed by a factor of two in the rest."}, "notes": ["The values leave out spin–orbit coupling.", "The remaining notes are on the crystal's structure and ground state.", "r²SCAN can give a metal moments that are too large, or that the real one lacks, and can choose the wrong order."], "caution": "Some of these results are doubtful; see the notes after them.", "values": {"log_moment_slope_with_log_volume": 2.26, "hydrostatic_bulk_modulus_GPa": 119}, "structure": {"cell": {"a": 3.208, "c": 6.642}, "sites": [["Hf", "2g", 0, 0, 0.2557], ["Mn", "1c", 0.5, 0.5, 0], ["Ru", "1d", 0.5, 0.5, 0.5]], "relaxed_in": "r²SCAN", "starting_structure": "a calculated one from the Alexandria database"}, "ground_state": {"method": "r²SCAN", "program": "dft", "energy_above_hull_meV_per_atom": 79, "magnetic_order": "ferromagnetic", "kind_of_order_is_decided_in_this_method": false}, "notes_on_the_results": {"notes": ["With 2% less and more volume (steps of 0.02 in ln V), and the shape and atoms relaxed, in the same magnetic order, the pressure changes by +2.44 and −2.34 GPa, which is a bulk modulus of 119 GPa. Each 1% of volume changes a by 0.24% and c by 0.52%.", "The integral of the spin density's size, which is 1.07 μB per atom, changes by −4.99% when squeezed and by +4.04% when stretched, so d ln m/d ln V is 2.26. The net moment changes by −0.140 and +0.130 μB per formula unit.", "Its elastic constants didn't settle whether the structure is mechanically stable, and these results are for it with its symmetry kept.", "The remaining notes are on the crystal's structure and ground state.", "The magnetic order is undecided, since the lowest states are too close to rank with confidence."]}, "run_times": {"this_property": ["r²SCAN relaxation in a fixed cell, 5 runs (4 atoms, 3,072 k-points, spin-polarised): from 17 s (1 step) to 28 s (3 steps) on 16 vCPUs (AMD EPYC), summing to 1.7 min."]}}